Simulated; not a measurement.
{"formula": "SmNiGa", "space_group": "Pnma", "property": "orbital make-up of the electronic states", "method": {"name": "r²SCAN, with Löwdin's projections of the states", "program": "our DFT code", "known_error": "In our tests on 61 crystals, our DFT code and VASP agreed within 0.05 eV on a centre and 1 point on a share nine times in ten, but another choice of orbitals often changes a share by 10 to 60% of itself, and typically moves a centre by 0.1 eV, or by 0.3 for an early metal's d and 0.7 for a metal's p."}, "notes": ["Our DFT code projects the states on free atoms' orbitals, made orthogonal by Löwdin's method, and our own script averages over energy, so counts and shares are approximate.", "A shell's centre is the mean energy of the middle 80% of its filled states, over all its element's atoms, and its marks are the means around their 10% and 90% points. Its count includes its share of the bonds, so a formally empty shell has one too.", "Energies are from the Fermi level, and states are counted down to −12 eV, or −17 for Sm 5d, Ga 4s and Ga 4p. A shell may have gaps between its marks, so its centre is a mean and needn't be a level. Weight in a distant band can pull a mark far out, and the centre too.", "Densities of states are of both spins, and are converged to about 5%, except beside narrow peaks and in dips. Those at the Fermi level are averaged over about 0.1 eV, so beside a steep edge they take in its tail.", "The rest of the states lies in shells that aren't named, such as most elements' outer s, or in no orbital, as between the atoms. Most metals' empty p shells aren't projected on, so their neighbours' counts and shares take in part of that weight.", "The d shell of Sm is wide enough to take in part of the neighbours' states, so its weight in the filled states and at the Fermi level can be too high.", "The remaining notes are on the crystal's structure and ground state.", "Sm is calculated as trivalent, with its 4f electrons held in the core, so their moment and levels are left out. Its PAW file is pslibrary's, regenerated with an added f projector that was set by agreement with VASP."], "structure": {"cell": {"a": 7.033, "b": 4.399, "c": 7.157}, "sites": [["Sm", "4c", 0.026, 0.25, 0.1943], ["Ni", "4c", 0.3062, 0.25, 0.9125], ["Ga", "4c", 0.1768, 0.25, 0.5863]], "relaxed_in": "r²SCAN", "starting_structure": "a calculated one from the Materials Project"}, "values": {"filled_shells": {"Sm 5d": {"electrons_per_atom": 2.3, "centre_eV": -2.36, "lower_mark_eV": -6.1, "upper_mark_eV": -0.4}, "Ni 3d": {"electrons_per_atom": 8.8, "centre_eV": -1.84, "lower_mark_eV": -2.6, "upper_mark_eV": -1.0}, "Ga 4s": {"electrons_per_atom": 1.2, "centre_eV": -6.61, "lower_mark_eV": -7.9, "upper_mark_eV": -3.3}, "Ga 4p": {"electrons_per_atom": 2.3, "centre_eV": -2.32, "lower_mark_eV": -4.5, "upper_mark_eV": -0.4}}, "states_at_the_fermi_level_per_eV_per_atom": 0.59, "mean_states_per_eV_per_atom_in_ranges_from_the_fermi_level": {"−1.5 to 0 eV": 0.82, "−0.3 to 0 eV": 0.55, "0 to 0.3 eV": 0.69, "0 to 1.5 eV": 0.61}, "shares_at_the_fermi_level_percent": {"Sm 5d": 36, "Ga 4p": 31, "Ni 3d": 23, "Ga 4s": 2, "the rest": 8}, "states_at_the_fermi_level_per_eV_per_atom_of_its_element": {"Sm 5d": 0.63, "Ni 3d": 0.4, "Ga 4s": 0.031, "Ga 4p": 0.55}}, "ground_state": {"method": "r²SCAN", "program": "our DFT code", "energy_above_hull_meV_per_atom": 0, "magnetic_order_without_4f_moments": "none"}, "notes_on_the_results": {"notes": ["Within 1.5 eV of the Fermi level the density of states, per eV and atom and averaged over about 0.1 eV, is highest (2.21) at the lower end of that range. Within 1.5 eV of the Fermi level it is lowest (0.32) at +0.95 eV."]}, "run_times": {"this_property": ["Our DFT code, r²SCAN single point with density of states (12 atoms, 200 k-points, 1,350-point k-mesh for the density of states): 34 s on 16 vCPUs (AMD EPYC)."]}}